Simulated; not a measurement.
{"formula": "CsSbCl6", "space_group": "C2/c", "property": "effective masses", "method": {"name": "r²SCAN+rVV10 without spin–orbit coupling or phonons, as the bare bands' conductivity masses, averaged over each edge's carriers at 300 K", "program": "The DFT code and BoltzTraP2 26.3.1", "known_error": "We have no test on bands as narrow as its holes', whose masses depend strongly on the functional, and whose real carriers often hop as small polarons, while in our tests the electrons' masses of 12 semiconductors were 8% off HSE06's."}, "notes": ["A carrier's mass is the harmonic mean over directions.", "The distance to the next band is the least at one k-point, among the states within 0.1 eV of the edge.", "A density-of-states mass gives the effective density of states at 300 K, and can lie under the conductivity mass where a band isn't parabolic.", "The remaining notes are on the crystal's structure and ground state.", "The gap of a halide in r²SCAN+rVV10 is typically 25 to 35% too narrow, by our tests."], "caution": "The crystal's structure or ground state is in some doubt; see the notes after the results.", "values": {"electron_mass_mₑ": 2.5, "electron_masses_by_direction_mₑ": {"at 4° from the normal to the bc plane": 1.5, "along b": 3.4, "at 4° from c": 4.2}, "electron_density_of_states_mass_mₑ": 2.0, "effective_density_of_conduction_states_at_300_K_per_cm3": 7.3e+19, "conduction_bottom_at": "Γ", "distance_to_the_next_conduction_band_eV": 0.0, "hole_mass_mₑ": 6.8, "hole_masses_by_direction_mₑ": {"at 17° from [101]": 3.8, "along b": 11, "at 17° from [10−1]": 12}, "hole_density_of_states_mass_mₑ": 7.2, "effective_density_of_valence_states_at_300_K_per_cm3": 4.9e+20, "valence_top_at": "Γ", "distance_to_the_next_valence_band_eV": 0.0}, "structure": {"cell": {"a": 12.176, "b": 6.334, "c": 12.263, "beta": 101.98}, "sites": [["Cs", "4e", 0, 0.1126, 0.25], ["Sb", "4c", 0.25, 0.25, 0], ["Cl", "8f", 0.0767, 0.3857, 0.8935], ["Cl", "8f", 0.1528, 0.058, 0.5402], ["Cl", "8f", 0.2142, 0.4186, 0.1638]], "relaxed_in": "r²SCAN+rVV10", "starting_structure": "a calculated one from the Materials Project"}, "ground_state": {"method": "r²SCAN+rVV10", "program": "dft", "energy_above_hull_meV_per_atom": 0, "magnetic_order": "none"}, "notes_on_the_results": {"notes": ["The remaining notes are on the crystal's structure and ground state.", "Learned potentials relaxed some other structures of this formula and put them higher, and DFT didn't calculate them, so one may still be lower."]}, "run_times": {"this_property": ["r²SCAN+rVV10 single point with band energies, 5 runs (16 atoms, 24 k-points): from 13 s (bands at 43 k-points) to 69 s (bands at 320 k-points) on 16 vCPUs (Intel Xeon), summing to 2.6 min.", "BoltzTraP2, band interpolation and Boltzmann transport (16 atoms, 11 bands, 493 irreducible k-points): 6 s on 4 vCPUs (AMD EPYC).", "Together these used 43 vCPU-minutes."]}}